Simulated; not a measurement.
{"formula": "SrHfN2", "space_group": "I-42d", "property": "relaxed structure and formation energy", "method": {"name": "r²SCAN", "program": "dft", "known_error": "On compounds other than oxides and halides in our tests, it missed measured formation enthalpies by 0.06 eV per atom and volumes by 1.6% on average. Its competing phases and elements may have used any of our builds. Put on one zero, their energies agreed within 0.13 meV per atom in nine of ten, but about one magnetic run in fifty ended in another state."}, "notes": ["A learned potential took the relaxation's first steps, and DFT finished it. No distortion of lower symmetry was looked for, except any that an order of spins or orbitals brings, so the crystal may be unstable against one.", "The values with spin–orbit coupling rest on a further run, with no atom moved. All the others leave it out.", "The hull is built from a list of measured and predicted phases of these elements, in the same method. Most of those were relaxed by a learned potential and then loosely by DFT, which in a few left the potential's cell as it was.", "In our tests the cohesive energies of 22 transition metals missed by 0.4 eV per atom on average, and a compound carries its elements' errors in proportion.", "The formation energy is relative to fcc Sr (ferromagnetic in r²SCAN, unlike the real metal; the moments lower that metal by about 8 meV per Sr atom), hcp Hf and N₂ molecules.", "The gap in r²SCAN is typically 20 to 30% too narrow, by our tests."], "caution": "Some of these results are doubtful; see the notes after them.", "values": {"formation_energy_eV_per_atom": -1.541, "energy_above_hull_meV_per_atom": 75, "cohesive_energy_eV_per_atom": 5.97, "band_gap_eV": 2.7, "gap_is_direct": false, "least_direct_gap_eV": 2.78, "density_g_per_cm3": 6.94, "volume_Å3_per_atom": 17.59, "magnetic_order": "none", "formation_energy_with_spin_orbit_eV_per_atom": -1.542, "band_gap_with_spin_orbit_eV": 2.65, "least_direct_gap_with_spin_orbit_eV": 2.74, "dimensions_of_bonding": 3, "is_polar": false, "nearest_neighbours_Å": {"Hf–N": 2.06, "Sr–N": 2.59}, "neighbours": {"Sr": "4 N at 2.59 Å [SrN₄, with angles of 100 and 132°]", "Hf": "4 N at 2.06 Å, 4 Sr at 3.58 Å and 4 Hf at 3.58 Å [HfN₄ tetrahedron, angles 105 to 118°]", "N": "2 Hf at 2.06 Å (121° apart) and 2 Sr at 2.59 Å"}, "shortest_distances_of_other_pairs_Å": {"Sr–Sr": 3.58}, "lowest_mixture_of_other_formulas": [{"formula": "SrHf4N6", "space_group": "Cmcm", "share_of_atoms": 0.55, "formation_energy_eV_per_atom": -1.823, "structure_is_from": "Alexandria"}, {"formula": "Sr4HfN4", "space_group": "P-1", "share_of_atoms": 0.45, "formation_energy_eV_per_atom": -1.156, "structure_is_from": "our own calculations"}], "energy_above_that_mixture_meV_per_atom": -19}, "structure": {"cell": {"a": 5.765, "c": 8.469}, "sites": [["Sr", "4a", 0, 0, 0], ["Hf", "4b", 0, 0, 0.5], ["N", "8d", 0.3242, 0.25, 0.125]], "relaxed_in": "r²SCAN", "before_relaxation": {"source": "a calculated one from the Alexandria database", "space_group": "I-42d", "cell": {"a": 5.763, "c": 8.656}, "sites": [["Sr", "4a", 0, 0, 0], ["Hf", "4b", 0, 0, 0.5], ["N", "8d", 0.3244, 0.25, 0.125]]}}, "notes_on_the_results": {"notes": ["Through its 4 N, Sr shares corners with 4 Sr (Sr–N–Sr 87°) and 8 Hf. Through its 4 N, Hf shares corners with 8 Sr and 4 Hf (Hf–N–Hf 121°).", "The crystal lies 75 meV per atom above another structure of this formula, one from the Materials Project in space group P4/nmm. That structure has a formation energy of −1.616 eV per atom and 16.6 Å³ per atom, and is listed with 8 atoms in its primitive cell. On its own mesh of k-points, that structure's gap is 2.0 eV in r²SCAN.", "Another structure of this formula, one from the Materials Project in space group R-3m, lies 57 meV per atom below the crystal.", "No moments survive from a start with parallel spins.", "The band gap is indirect, from a point near k = (0.14, 0, 1) to Γ. The least direct gap lies at Γ. Here k is in the reciprocal axes of the conventional cell."]}, "run_times": {"relaxation_and_ground_state": ["The learned potential PET-MAD, first guess at the structure, which DFT may not use (8 atoms): 11 s on 4 vCPUs (Intel Xeon).", "r²SCAN single point, 3 runs (8 atoms): from 4 s (75 k-points) to 9 s (7×7×7 k-mesh) on 4 vCPUs (AMD EPYC), summing to 20 s.", "r²SCAN relaxation (8 atoms, 75 k-points, 5 steps): 7 s on 4 vCPUs (AMD EPYC).", "r²SCAN single point with band energies, 2 runs (8 atoms, 75 k-points): 5 s (bands at 14 k-points) and 11 s (bands at 60 k-points) on 4 vCPUs (AMD EPYC).", "r²SCAN+SOC single point with band energies (8 atoms, 75 k-points, bands at 8 k-points): 11 s on 4 vCPUs (AMD EPYC).", "Together these used 4.3 vCPU-minutes."]}}